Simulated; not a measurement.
{"formula": "Ba4Pd3Ge", "space_group": "Pmm2", "property": "Bader charges", "method": {"name": "r²SCAN, with Bader's analysis of the density", "program": "our DFT code", "known_error": "In our tests on over 100 crystals, our DFT code's and VASP's mean charges of an element differed by 0.01 e in the median, and by about 0.3 e at most, in perchlorates, where our DFT code's match a calculation with all the electrons."}, "notes": ["Sites are numbered by element in the order of the structure's list, and are given only where an element's atoms differ by 0.05 e or more.", "A Bader charge is not an oxidation state: in a salt it's usually smaller, and in an alloy it also counts how the atoms share the space.", "Our own script averages the atoms' charges, and gives any maximum of the density on a bond between two like atoms of a non-metal or metalloid to those atoms.", "Electrons between the atoms, as in an electride, count as an atom's unless the density has a maximum there."], "structure": {"cell": {"a": 4.741, "b": 4.705, "c": 11.392}, "sites": [["Ba", "1a", 0, 0, 0], ["Ba", "1b", 0, 0.5, 0.4986], ["Ba", "1c", 0.5, 0, 0.7113], ["Ba", "1d", 0.5, 0.5, 0.2201], ["Pd", "1a", 0, 0, 0.2953], ["Pd", "1b", 0, 0.5, 0.8145], ["Pd", "1c", 0.5, 0, 0.4237], ["Ge", "1d", 0.5, 0.5, 0.9041]], "relaxed_in": "r²SCAN", "starting_structure": "a calculated one from the Alexandria database"}, "values": {"mean_charges_e": {"Ba": 1.14, "Pd": -1.15, "Ge": -1.12}, "charges_of_unlike_sites_e": {"Pd1": -1.18, "Pd2": -1.08, "Pd3": -1.2}, "mean_basin_volumes_Å3": {"Ba": 30.7, "Pd": 32.7, "Ge": 33.4}}, "ground_state": {"method": "r²SCAN", "program": "our DFT code", "energy_above_hull_meV_per_atom": 53, "magnetic_order": "none"}, "run_times": {"this_property": ["Our DFT code, r²SCAN single point with Bader charges (8 atoms, 384 k-points): 60 s on 4 vCPUs (AMD EPYC)."]}}